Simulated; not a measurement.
{"formula": "ZnMn3O7·3H2O", "space_group": "R-3", "property": "phonon spectrum", "method": {"name": "harmonic phonons by finite displacements in r²SCAN+U+rVV10", "program": "The DFT code for the forces and phonopy 4.13 for the interpolation, with our own scripts for the force constants and sums", "known_error": "In our tests of r²SCAN on magnetic insulators, mostly with a U, the highest optical frequency at Γ, without any longitudinal shift, was typically 1% from the measured one and at worst 35% (17 crystals), and the entropy, which lacks the spins' part, up to 22% too low (4)."}, "notes": ["The force constants are from frozen waves at 4 distinct wavevectors, on a superlattice that is at least 15 Å across.", "The LO–TO splitting is from Born charges and ε∞ found by perturbation theory with PBEsol+U, on the crystal as relaxed in PBEsol+U, with a U of 3.9 eV on Mn, so the longitudinal modes and the highest frequency are less sure than the rest.", "The optical frequencies at Γ are without the shift of the longitudinal modes.", "The sums over the modes are given whether or not the crystal survives to each temperature, and leave out anharmonicity, thermal expansion and the spins' part.", "An instability between the calculated wavevectors could be missed, as could a weak one to a uniform strain.", "The Debye temperature is that of a Debye spectrum with the same mean frequency, and can lie far from the usual one, which rests on the sound waves.", "The dispersion's lines are in the reciprocal axes of the conventional cell, and run from Γ up to the wave that doubles the primitive cell. A point with * is interpolated, which is least sure for the lowest branches, and can make a real mode imaginary. At ζ = 0 the longitudinal modes have their shift for that direction. Only the lowest and the highest modes are listed, and … stands for the rest.", "Wavevectors q are in the reciprocal axes of the conventional cell.", "The remaining notes are on the crystal's structure and ground state.", "In our tests on oxides, the gap in r²SCAN with a U missed measured ones by 0.5 eV on average, and was about as often too wide as too narrow.", "r²SCAN+U+rVV10 can choose the wrong magnetic order, or give one to a crystal that really has none."], "caution": "The crystal's structure or ground state is in some doubt; see the notes after the results.", "structure": {"cell": {"a": 7.527, "c": 20.405}, "sites": [["Zn", "6c", 0, 0, 0.1015], ["Mn", "18f", 0.0514, 0.2435, 0.666], ["O", "6c", 0, 0, 0.2871], ["O", "18f", 0.0445, 0.2389, 0.3812], ["O", "18f", 0.0544, 0.2595, 0.9488], ["O", "18f", 0.0647, 0.2493, 0.1649], ["H", "18f", 0.0221, 0.7121, 0.5215], ["H", "18f", 0.0032, 0.7739, 0.7925]], "relaxed_in": "r²SCAN+U+rVV10 (U = 1.7 eV on Mn)", "starting_structure": "a measured one from the Crystallography Open Database"}, "values": {"has_imaginary_modes": false, "highest_frequency_cm-1": 3589, "optical_frequencies_at_gamma_cm-1": [118, 118, 125, 125, 130, 139, 145, 145, 156, 156, 171, 172, 197, 197, 199, 199, 200, 224, 231, 231, 247, 247, 258, 261, 262, 262, 276, 287, 291, 291, 309, 309, 329, 329, 335, 339, 339, 353, 353, 363, 363, 363, 366, 378, 378, 386, 398, 405, 405, 411, 428, 460, 460, 460, 473, 473, 479, 495, 495, 504, 504, 510, 510, 512, 516, 530, 531, 531, 550, 550, 551, 566, 576, 576, 599, 608, 608, 611, 611, 615, 640, 640, 646, 656, 657, 657, 676, 676, 687, 705, 722, 722, 730, 772, 846, 846, 856, 856, 945, 1581, 1581, 1584, 1584, 1599, 1607, 3492, 3492, 3496, 3496, 3501, 3503, 3539, 3548, 3548, 3568, 3568, 3580], "highest_longitudinal_frequency_at_gamma_cm-1": 3589, "frequencies_at_zone_boundary_cm-1": {"q = (0, 0, 3/2)": [45, 45, 79, 89, 89, 134, 138, 138, 141, 141, 157, 158, 158, 173, 190, 190, 190, 211, 211, 218, 221, 232, 232, 251, 251, 254, 254, 256, 259, 275, 296, 297, 297, 316, 316, 325, 325, 336, 342, 342, 349, 350, 350, 350, 350, 375, 384, 384, 390, 402, 404, 404, 417, 435, 458, 458, 463, 474, 474, 477, 494, 494, 504, 504, 509, 509, 514, 518, 530, 531, 531, 548, 552, 552, 573, 573, 574, 595, 611, 611, 612, 612, 624, 640, 640, 652, 652, 652, 673, 674, 674, 706, 717, 734, 734, 742, 774, 846, 846, 856, 856, 945, 1581, 1581, 1584, 1584, 1600, 1618, 3491, 3491, 3498, 3498, 3503, 3539, 3546, 3548, 3548, 3568, 3568, 3589], "q = (1/2, 0, 1/2)": [61, 82, 94, 98, 121, 125, 129, 136, 139, 145, 145, 150, 167, 179, 187, 188, 193, 198, 211, 218, 219, 226, 232, 233, 241, 248, 252, 256, 257, 269, 281, 283, 293, 300, 312, 318, 320, 335, 338, 343, 344, 348, 353, 360, 373, 375, 378, 380, 390, 392, 397, 419, 432, 439, 448, 458, 469, 474, 474, 486, 490, 499, 503, 505, 517, 518, 519, 524, 529, 530, 537, 540, 562, 562, 578, 581, 601, 603, 604, 607, 617, 620, 630, 635, 640, 649, 656, 662, 666, 671, 681, 692, 723, 724, 740, 752, 755, 802, 833, 879, 898, 931, 1581, 1584, 1586, 1592, 1600, 1602, 3488, 3494, 3497, 3497, 3503, 3505, 3539, 3547, 3556, 3566, 3575, 3576], "q = (0, 1/2, 1)": [68, 80, 96, 115, 119, 124, 132, 138, 141, 141, 151, 156, 160, 173, 182, 189, 194, 199, 214, 216, 222, 226, 230, 237, 238, 244, 256, 256, 259, 261, 279, 288, 294, 309, 310, 319, 322, 326, 334, 337, 343, 353, 355, 365, 368, 371, 378, 382, 387, 392, 400, 414, 434, 441, 446, 458, 468, 476, 476, 487, 490, 498, 501, 504, 515, 519, 520, 525, 527, 531, 538, 541, 562, 565, 576, 580, 603, 605, 605, 611, 614, 617, 623, 630, 640, 649, 652, 661, 669, 674, 683, 690, 716, 733, 742, 743, 764, 807, 833, 877, 898, 931, 1583, 1583, 1586, 1592, 1596, 1604, 3488, 3491, 3497, 3498, 3506, 3508, 3539, 3548, 3556, 3565, 3574, 3578]}, "dispersion_cm-1": {"(ζ, 0, 0)": {"ζ = 0": [0, 0, 0, 118, 119, 125, 125, 130, 139, 145, 145, 156, 159, 171, 172, 197, 198, 199, 199, 200, "…", 3539, 3548, 3552, 3568, 3568, 3580], "ζ = 3/4*": [57, 66, 100, 104, 106, 123, 134, 138, 140, 144, 151, 156, 159, 166, 176, "…", 3548, 3553, 3567, 3570, 3582], "ζ = 3/2": [68, 80, 96, 115, 119, 124, 132, 138, 141, 141, 151, 156, 160, 173, 182, "…", 3548, 3556, 3565, 3574, 3578]}, "(ζ, ζ, 0)": {"ζ = 0": [0, 0, 0, 118, 119, 125, 125, 130, 139, 145, 145, 156, 159, 171, 172, 197, 198, 199, 199, 200, "…", 3539, 3548, 3552, 3568, 3568, 3580], "ζ = 1/3*": [75, 82, 88, 110, 117, 125, 134, 139, 142, 145, 147, 159, 162, 171, 172, "…", 3550, 3551, 3572, 3572, 3576], "ζ = 1/2": [68, 80, 96, 115, 119, 124, 132, 138, 141, 141, 151, 156, 160, 173, 182, "…", 3548, 3556, 3565, 3574, 3578]}, "(0, 0, ζ)": {"ζ = 0": [0, 0, 0, 118, 118, 125, 125, 130, 139, 145, 145, 156, 156, 171, 197, 197, 199, 199, 200, 221, 224, 231, 231, 247, 247, "…", 3539, 3548, 3548, 3552, 3568, 3568, 3589], "ζ = 3/4*": [28, 28, 56, 102, 102, 132, 133, 133, 144, 144, 145, 156, 156, 172, 194, 194, 198, 205, 205, 221, 222, 232, 232, "…", 3539, 3548, 3548, 3549, 3568, 3568, 3589], "ζ = 3/2": [45, 45, 79, 89, 89, 134, 138, 138, 141, 141, 157, 158, 158, 173, 190, 190, 190, 211, 211, 218, 221, 232, 232, "…", 3539, 3546, 3548, 3548, 3568, 3568, 3589]}}, "density_of_states": {"bin_width_cm-1": 200, "percent_of_modes": [15, 27, 23, 17, 4, 0, 0, 4, 1, 0, 0, 0, 0, 0, 0, 0, 0, 10]}, "mean_frequency_cm-1": 795, "mean_frequency_by_element_cm-1": {"Zn": 165, "Mn": 347, "O": 470, "H": 1664}, "debye_temperature_of_the_mean_frequency_K": 1524, "widest_gap_cm-1": 1868, "branch_groups": [{"branches": 99, "range_cm-1": [0, 850], "kinetic_energy_percent": {"O": 59, "Mn": 18, "H": 17}}, {"branches": 2, "range_cm-1": [856, 898], "kinetic_energy_percent": {"H": 93}}, {"branches": 1, "range_cm-1": [928, 945], "kinetic_energy_percent": {"H": 95}}, {"branches": 6, "range_cm-1": [1580, 1619], "kinetic_energy_percent": {"H": 92}}, {"branches": 9, "range_cm-1": [3487, 3556], "kinetic_energy_percent": {"H": 94}}, {"branches": 3, "range_cm-1": [3565, 3589], "kinetic_energy_percent": {"H": 94}}], "zero_point_energy_meV_per_atom": 147.8, "vibrational_free_energy_meV_per_atom": {"50 K": 148, "100 K": 147, "200 K": 142, "298 K": 131, "600 K": 70, "1000 K": -58}, "vibrational_entropy_J_per_K_mol_atoms": {"50 K": 0.6, "100 K": 2.5, "200 K": 7.8, "298 K": 13.0, "600 K": 25.2, "1000 K": 35.8}, "isochoric_heat_capacity_J_per_K_mol_atoms": {"50 K": 1.4, "100 K": 4.7, "200 K": 11.0, "298 K": 14.9, "600 K": 19.6, "1000 K": 21.6}, "isochoric_specific_heat_at_298_K_J_per_g_K": 0.75, "mean_on_site_force_constant_N_per_m": {"Zn": 135, "Mn": 484, "O": 346, "H": 269}, "rms_displacement_along_one_axis_at_298_K_Å": {"Zn": 0.088, "Mn": 0.065, "O": 0.088, "H": 0.216}, "rms_displacement_along_one_axis_at_0_K_Å": {"Zn": 0.044, "Mn": 0.035, "O": 0.057, "H": 0.157}, "rms_displacement_by_axis_at_298_K_Å": {"Zn": {"c": 0.096, "perpendicular to c": 0.083}, "Mn": {"c": 0.081, "perpendicular to c": 0.054}, "O": {"c": 0.095, "perpendicular to c": 0.085}, "H": {"c": 0.219, "perpendicular to c": 0.214}}}, "ground_state": {"method": "r²SCAN+U+rVV10", "program": "dft", "energy_above_hull_meV_per_atom": 0, "magnetic_order": "ferromagnetic", "kind_of_order_is_decided_in_this_method": false}, "notes_on_the_results": {"notes": ["The zone's boundary is listed only where a wave doubles the cell. The softest mode there has 53% of its kinetic energy on Mn, 35% on O and 12% on Zn, and moves the atoms mostly perpendicular to c.", "The forces are those of its calculated ferromagnetic order at 0 K.", "The remaining notes are on the crystal's structure and ground state.", "The magnetic order is undecided, since the lowest states are too close to rank with confidence.", "The gap depends on the order: in r²SCAN+U+rVV10 and on the same k-points, another state, with opposed spins and no net moment, has a gap that is 0.07 eV wider."]}, "run_times": {"this_property": ["r²SCAN+U+rVV10 single point, 181 runs (spin-polarised): from 27 s (40 atoms, 4×4×4 k-mesh) to 4.6 min (80 atoms, 32 k-points) on 16 vCPUs, summing to 3.9 h.", "PBEsol+U single point (40 atoms, 3×3×3 k-mesh, spin-polarised): 17 s on 4 vCPUs (Intel Xeon).", "PBEsol+U relaxation, 2 runs (40 atoms, spin-polarised): 17 s (3×3×3 k-mesh, 10 steps) and 20 s (5×5×5 k-mesh, 2 steps) on 16 vCPUs (AMD EPYC).", "PBEsol+U single point with band energies, 3 runs (40 atoms, 5×5×5 k-mesh, spin-polarised): from 12 s (bands at 15 k-points) to 21 s (bands at 66 k-points) on 16 vCPUs (AMD EPYC), summing to 52 s.", "PBEsol+U DFPT permittivity and Born charges with their ground state (40 atoms, 4×4×4 k-mesh, further k-points of its own for the field's response, spin-polarised): 95 s on 16 vCPUs (AMD EPYC).", "phonopy, phonon spectrum and thermal properties from given force constants (40 atoms): 82 s on 4 vCPUs (Intel Xeon).", "phonopy, phonon density of states from given force constants (40 atoms): 33 s on 4 vCPUs (Intel Xeon).", "phonopy, phonon dispersion from given force constants (40 atoms): 3 s on 4 vCPUs (Intel Xeon).", "Together these used 64 vCPU-hours."]}}